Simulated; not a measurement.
{"formula": "NaCu2RuCl8", "space_group": "P-1", "property": "electric field gradients and quadrupole couplings", "method": {"name": "r²SCAN+U+rVV10 (U = 3 eV on Cu)", "program": "dft", "known_error": "In our tests on 74 crystals, none a known magnet or with a U, 83 quadrupole couplings lay typically 10% from the measured ones, but small ones can be far off, and in four salts with nearly degenerate d orbitals Fe's Mössbauer splittings were mostly 1.6 to 3 times too large."}, "notes": ["The gradients are for atoms at rest. Vzz is the tensor's principal value of largest size. A coupling is the size of eQVzz/h, for the isotope's tabulated quadrupole moment Q (Stone, IAEA, INDC(NDS)-0833, 2021). A site's number counts its element's sites in the structure's order.", "The gradients are those of the magnetic state, whose order, uneven filling of the orbitals or slight distortion can give a site a gradient or an asymmetry that the structure's symmetry forbids. Where it makes a site's atoms differ, the largest is given. An NQR line leaves out the hyperfine field of that order, which would split it.", "The remaining notes are on the crystal's structure and ground state.", "r²SCAN+U+rVV10 can choose the wrong magnetic order, or give one to a crystal that really has none.", "Where Cu is beyond divalent, the gap and the moments can be false: r²SCAN with a U gave both to LaCuO₃, whose films are paramagnetic metals (Wang et al., arXiv:2504.07369, 2025)."], "caution": "Some of these results are doubtful; see the notes after them.", "structure": {"cell": {"a": 5.952, "b": 6.264, "c": 7.81, "alpha": 70.08, "beta": 88.99, "gamma": 76.58}, "sites": [["Na", "1a", 0, 0, 0], ["Cu", "2i", 0.4694, 0.335, 0.1867], ["Ru", "1b", 0, 0, 0.5], ["Cl", "2i", 0.086, 0.261, 0.2196], ["Cl", "2i", 0.115, 0.2146, 0.6524], ["Cl", "2i", 0.3773, 0.7675, 0.5284], ["Cl", "2i", 0.4504, 0.7288, 0.0755]], "relaxed_in": "r²SCAN+U+rVV10 (U = 3 eV on Cu)", "starting_structure": "a calculated one from the Alexandria database"}, "values": {"sites": {"Na": {"Vzz_1e21_V_per_m2": 0.6, "asymmetry": 0.33, "isotope": "23Na", "quadrupole_coupling_size_MHz": 1.51, "highest_NQR_line_MHz": 0.771}, "Cu": {"Vzz_1e21_V_per_m2": -6.64, "asymmetry": 0.43, "Vzz_axis": "at 71° to its shortest bond (to Cl)", "isotope": "63Cu", "quadrupole_coupling_size_MHz": 35.3, "highest_NQR_line_MHz": 18.2}, "Ru": {"Vzz_1e21_V_per_m2": 12.6, "asymmetry": 0.58, "isotope": "101Ru", "quadrupole_coupling_size_MHz": 140, "highest_NQR_line_MHz": 39.6}, "Cl1": {"Vzz_1e21_V_per_m2": 16.8, "asymmetry": 0.39, "isotope": "35Cl", "quadrupole_coupling_size_MHz": 33.1, "highest_NQR_line_MHz": 17.0}, "Cl2": {"Vzz_1e21_V_per_m2": 15.6, "asymmetry": 0.21, "isotope": "35Cl", "quadrupole_coupling_size_MHz": 30.9, "highest_NQR_line_MHz": 15.6}, "Cl3": {"Vzz_1e21_V_per_m2": 16.2, "asymmetry": 0.72, "isotope": "35Cl", "quadrupole_coupling_size_MHz": 32.0, "highest_NQR_line_MHz": 17.3}, "Cl4": {"Vzz_1e21_V_per_m2": -9.56, "asymmetry": 0.93, "isotope": "35Cl", "quadrupole_coupling_size_MHz": 18.9, "highest_NQR_line_MHz": 10.7}}}, "ground_state": {"method": "r²SCAN+U+rVV10", "program": "dft", "energy_above_hull_meV_per_atom": 43, "magnetic_order": "antiferromagnetic"}, "notes_on_the_results": {"notes": ["By Löwdin's projections, Cu's d orbitals hold 9.65 electrons, and dxy + dx²−y² − (dxz + dyz)/2 − dz² is −0.27, with z along the axis of Vzz. These counts move charge from anions to cations, so they compare only between sites with like neighbours, and to about 0.03 electron. A positive imbalance makes Vzz more positive, but uneven p orbitals, which aren't counted, often outweigh it.", "Where the asymmetry is near 1, Vzz's sign and axis say little.", "The remaining notes are on the crystal's structure and ground state.", "The electrons with a U may settle in several states, and this is the lowest that a search found in this cell.", "The crystal has moments on Ru, which has no U, and in our tests on such compounds so narrow a gap in r²SCAN+U+rVV10 was typically a seventh of HSE06's.", "The ground state leaves out spin–orbit coupling, which is strong on Ru, and can change or remove the moments, and with them the order and any gap."]}, "run_times": {"this_property": ["r²SCAN+U+rVV10 single point with electric field gradients (24 atoms, 189 k-points, spin-polarised): 4.4 min on 16 vCPUs (Intel Xeon).", "r²SCAN+U+rVV10 single point (24 atoms, 189 k-points, spin-polarised): 4.8 min on 16 vCPUs (Intel Xeon).", "Together these used 2.5 vCPU-hours."]}}